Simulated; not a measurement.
{"formula": "La5Fe3Al2", "space_group": "I2_13", "property": "relaxed structure and formation energy", "method": {"name": "r²SCAN", "program": "dft", "known_error": "On magnetic metals in our tests, it missed measured formation enthalpies by 0.08 eV per atom and volumes by 2% on average. Its competing phases and elements may have used any of our builds. Put on one zero, their energies agreed within 0.13 meV per atom in nine of ten, but about one magnetic run in fifty ended in another state."}, "notes": ["A learned potential took the relaxation's first steps, and DFT finished it. No distortion of lower symmetry was looked for, except any that an order of spins or orbitals brings, so the crystal may be unstable against one.", "The hull is built from a list of measured and predicted phases of these elements, in the same method. Most of those were relaxed by a learned potential and then loosely by DFT, which in a few left the potential's cell as it was.", "In our tests the cohesive energies of 22 transition metals missed by 0.4 eV per atom on average, and a compound carries its elements' errors in proportion.", "The states at the Fermi level are averaged over about 0.1 eV.", "A label such as La1 counts that element's sites, in the structure's order.", "The formation energy is relative to double hcp La, ferromagnetic bcc Fe and fcc Al.", "Our list of phases has no other structure of this formula, so none was compared.", "r²SCAN puts the magnetic metals Cr, Fe and Co too low in energy beside many of their compounds, so one that has been made can seem unstable, most of all where that element is among its competing phases. In our tests, the formation energies of CoSb, Co₂P, Zr₂Co, HfCo₂, FeGe, FeSi and Cr₃Si lay about 0.1 to 0.2 eV per atom above measured ones, but those of Pt's alloys with Cr or Fe (CrPt₃, FePt, FePt₃ and Fe₃Pt) lay about as far below.", "r²SCAN can give a metal moments that are too large, or that the real one lacks, and can choose the wrong order."], "caution": "Some of these results are doubtful; see the notes after them.", "values": {"formation_energy_eV_per_atom": 0.012, "energy_above_hull_meV_per_atom": 214, "cohesive_energy_eV_per_atom": 4.07, "band_gap_eV": 0.0, "states_at_fermi_level_per_eV_per_atom": 0.78, "unenhanced_sommerfeld_coefficient_mJ_per_K2_per_mol_of_atoms": 1.83, "density_g_per_cm3": 6.13, "volume_Å3_per_atom": 24.81, "magnetic_order": "antiferromagnetic", "kind_of_order_is_decided_in_this_method": true, "net_moment_μB_per_formula_unit": 0.0, "dimensions_of_bonding": 3, "is_polar": false, "nearest_neighbours_Å": {"Fe–Al": 2.59, "La–Fe": 2.78}, "neighbours": {"La1": "3 Fe at 3.04 Å, 1 Al at 3.28 Å and 9 La (3 at 3.58, 3 at 3.70 and 3 at 3.80 Å)", "La2": "4 Fe (2 at 2.78 and 2 at 3.44 Å, the nearest two 155° apart), 4 Al (2 at 3.30 and 2 at 3.40 Å) and 8 La (2 at 3.70, 2 at 3.80 and 4 at 4.02 Å)", "Fe": "2 Al at 2.59 Å and 6 La (2 at 2.78, 2 at 3.04 and 2 at 3.44 Å)", "Al": "3 Fe at 2.59 Å and 7 La (1 at 3.28, 3 at 3.30 and 3 at 3.40 Å)"}, "lowest_mixture_of_other_formulas": [{"formula": "La3Al", "space_group": "P6_3/mmc", "share_of_atoms": 0.6, "formation_energy_eV_per_atom": -0.259, "structure_is_from": "the Materials Project"}, {"formula": "Fe", "share_of_atoms": 0.3}, {"formula": "LaAl", "space_group": "Cmcm", "share_of_atoms": 0.1, "formation_energy_eV_per_atom": -0.466, "structure_is_from": "the Materials Project"}], "energy_above_that_mixture_meV_per_atom": 214}, "structure": {"cell": {"a": 9.975}, "sites": [["La", "8a", 0.1035, 0.1035, 0.1035], ["La", "12b", 0.44, 0, 0.25], ["Fe", "12b", 0.8577, 0, 0.25], ["Al", "8a", 0.2932, 0.2932, 0.2932]], "relaxed_in": "r²SCAN", "before_relaxation": {"source": "a guess, made by putting other elements into another crystal's structure, and relaxing or resizing it with learned potentials", "space_group": "I2_13", "cell": {"a": 9.984}, "sites": [["La", "8a", 0.1042, 0.1042, 0.1042], ["La", "12b", 0.439, 0, 0.25], ["Fe", "12b", 0.858, 0, 0.25], ["Al", "8a", 0.2946, 0.2946, 0.2946]]}}, "notes_on_the_results": {"notes": ["The relaxed crystal is itself among the listed phases, one built by analogy with a form of La₅Ru₃Al₂.", "A non-collinear magnetic order, of which none was calculated, is likely to be lower.", "In its magnetic order, a distortion strains the crystal by up to 0.8% and shifts atoms by up to 0.05 Å, which is averaged out in the structure that is given."]}, "run_times": {"relaxation_and_ground_state": ["The learned potential PET-OMat, first guess at the structure, which DFT may not use (20 atoms): 10 s on 4 vCPUs (Intel Xeon).", "r²SCAN single point, 2 runs (20 atoms): 46 s (5×5×5 k-mesh, light settings) and 67 s (3×3×3 k-mesh, spin-polarised) on 4 vCPUs (Intel Xeon).", "r²SCAN single point, 23 runs (spin-polarised): from 12 s (20 atoms, 5×5×5 k-mesh, light settings) to 3.6 min (40 atoms, 108 k-points) on 16 vCPUs, summing to 30 min.", "r²SCAN relaxation, 3 runs (spin-polarised): from 55 s (20 atoms, 5×5×5 k-mesh, 7 steps) to 2.8 min (40 atoms, 54 k-points, 6 steps) on 16 vCPUs (AMD EPYC), summing to 5.0 min.", "r²SCAN single point (20 atoms, 108 k-points, spin-polarised, light settings): 65 s on 16 vCPUs (Intel Xeon).", "r²SCAN single point with band energies (40 atoms, 108 k-points, bands at 95 k-points, spin-polarised): 21 min on 16 vCPUs (Intel Xeon).", "Together these used 15 vCPU-hours."]}}